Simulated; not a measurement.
{"formula": "Ca2Rh3IrSn4", "space_group": "P-4m2", "property": "electric field gradients and quadrupole couplings", "method": {"name": "r²SCAN", "program": "dft", "known_error": "These runs use's own PAW data, which differ from the ground state's."}, "notes": ["The gradients are for atoms at rest. Vzz is the tensor's principal value of largest size. A coupling is the size of eQVzz/h, for the isotope's tabulated quadrupole moment Q (Stone, IAEA, INDC(NDS)-0833, 2021). A site's number counts its element's sites in the structure's order.", "Spin–orbit coupling is left out, which can move the gradients at and beside Ir and Sn. In our tests it moved some heavy elements' by next to nothing, and Bi's in Bi₂Se₃ by over half."], "caution": "Some of these results are doubtful; see the notes after them.", "structure": {"cell": {"a": 4.434, "c": 10.834}, "sites": [["Ca", "2g", 0, 0.5, 0.24], ["Rh", "1a", 0, 0, 0], ["Rh", "2g", 0, 0.5, 0.632], ["Ir", "1b", 0.5, 0.5, 0], ["Sn", "1c", 0.5, 0.5, 0.5], ["Sn", "1d", 0, 0, 0.5], ["Sn", "2g", 0, 0.5, 0.871]], "relaxed_in": "r²SCAN", "starting_structure": "a calculated one from the Alexandria database"}, "values": {"sites": {"Ca": {"Vzz_1e21_V_per_m2": 0.56, "asymmetry": 0.46, "isotope": "43Ca", "quadrupole_coupling_size_MHz": 0.555, "highest_NQR_line_MHz": 0.116}, "Rh1": {"Vzz_1e21_V_per_m2": 1.45, "asymmetry": 0.0}, "Rh2": {"Vzz_1e21_V_per_m2": -2.6, "asymmetry": 0.08}, "Ir": {"Vzz_1e21_V_per_m2": 8.78, "asymmetry": 0.0, "Vzz_axis": "along c", "isotope": "191Ir", "quadrupole_coupling_size_MHz": 173, "highest_NQR_line_MHz": 86.6}, "Sn1": {"Vzz_1e21_V_per_m2": -9.14, "asymmetry": 0.0}, "Sn2": {"Vzz_1e21_V_per_m2": -8.2, "asymmetry": 0.0}, "Sn3": {"Vzz_1e21_V_per_m2": -7.42, "asymmetry": 0.62}}}, "ground_state": {"method": "r²SCAN", "program": "dft", "energy_above_hull_meV_per_atom": 21, "magnetic_order": "none"}, "notes_on_the_results": {"notes": ["By Löwdin's projections in the DFT code, Ir's d orbitals hold 8.23 electrons, and dxy + dx²−y² − (dxz + dyz)/2 − dz² is −0.17, with z along the axis of Vzz. These counts move charge from anions to cations, so they compare only between sites with like neighbours, and to about 0.03 electron. A positive imbalance makes Vzz more positive, but uneven p orbitals, which aren't counted, often outweigh it.", "The gradient at Ir is less sure than the known error says.", "At Ca, Rh1, Rh2, Sn1, Sn2 and Sn3, a coarser mesh of k-points may change the gradient by up to a quarter, or by 0.04 × 10²¹ V/m² where it is small."]}, "run_times": {"this_property": ["r²SCAN single point with electric field gradients (10 atoms, 1,960 k-points): 3.2 min on 4 vCPUs (Intel Xeon).", "r²SCAN single point with electric field gradients on a coarser k-mesh as a check (10 atoms, 800 k-points): 66 s on 4 vCPUs (Intel Xeon).", "r²SCAN single point (10 atoms, 384 k-points): 41 s on 4 vCPUs (AMD EPYC).", "Together these used 20 vCPU-minutes."]}}